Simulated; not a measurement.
{"formula": "CaRu2GeC", "space_group": "Cmcm", "property": "surface energy and work function", "of": {"face": "(1 1 2)", "termination": "Ru, with Ge at 0.11 Å beneath it as cut"}, "method": {"name": "r²SCAN on a slab", "program": "dft", "known_error": "In our r²SCAN tests, work functions were 0.2 eV too low on average and up to 0.7 (37 faces of 16 crystals), and five elements' mean surface energies within 21% of measurement; compounds' are untested."}, "notes": ["The surface stress is rough: in our test on one face of a metal, it went from 0.8 to 1.9 N/m with the mesh and the thickness.", "The cut breaks 16.5 Ca–Ru (3.24 to 3.51 Å), 9.9 Ru–Ge (2.52 to 2.54 Å), 6.6 Ca–C (2.73 Å), 6.6 Ru–Ru (2.84 to 2.86 Å) and 3.3 Ca–Ge (3.15 Å) bonds per nm², for the two new faces together.", "The slab is bare and stoichiometric. A learned potential (PET-OMat) chose its cut and starting positions, from which r²SCAN relaxed it. A reconstruction may have been missed, and no other thickness was tried."], "values": {"surface_energy_J_per_m2": 1.36, "work_function_eV": 4.04, "tensile_surface_stress_averaged_over_directions_N_per_m": 1.5, "outer_atoms_move_out_from_slab_middle_A": {"Ru": -0.12}}, "structure": {"cell": {"a": 3.931, "b": 10.971, "c": 7.295}, "sites": [["Ca", "4c", 0, 0.4556, 0.25], ["Ru", "8f", 0, 0.1629, 0.0556], ["Ge", "4c", 0, 0.731, 0.25], ["C", "4a", 0, 0, 0]], "relaxed_in": "r²SCAN", "starting_structure": "a calculated one, made by putting other elements into a structure from the Materials Project or the Crystallography Open Database and relaxing it with the learned potential PET-OMat", "slab": {"atoms": 40, "thickness_A": 10.4, "surface_cell": {"a": 5.83, "b": 10.73, "gamma": 75.7}}}, "ground_state": {"method": "r²SCAN", "program": "dft", "energy_above_hull_meV_per_atom": 49, "magnetic_order": "none"}, "run_times": {"this_property": ["The learned potential PET-OMat, first guess at the structure, which DFT may not use (10 atoms): 12 s on 4 vCPUs (AMD EPYC).", "The learned potential PET-OMat, screening and relaxations of candidate slabs, 3 runs (at most 112 atoms): from 37 s (1 face) to 5.9 min (15 faces) on 16 vCPUs (AMD EPYC), summing to 7.4 min.", "r²SCAN relaxation in a fixed cell, 4 runs (cell with vacuum): from 63 s (20 atoms, 100 k-points, 7 steps) to 2.0 min (40 atoms, 35 k-points, 6 steps) on 16 vCPUs (Intel Xeon), summing to 6.2 min.", "r²SCAN single point, 8 runs: from 20 s (10 atoms, 1,764 k-points) to 2.9 min (10 atoms, 1,500 k-points) on 16 vCPUs, summing to 11 min.", "Together these used 6.6 vCPU-hours.", "These runs were for 4 cuts of its faces together."]}}